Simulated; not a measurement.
{"material": "amorphous As₂₂In₁₈Se₆₀", "nominal_atomic_percent": {"As": 22.0, "In": 18.0, "Se": 60.0}, "how_its_cells_were_made": "A learned potential (a NEP) cooled 6 melts of about 100 atoms (starting temperature 1200 K) at 0.7 to 2.1 K/ps, under 0.3 GPa, and another, PET-MAD, annealed them. VASP, in r²SCAN+rVV10 without spin, then relaxed each glass's atoms and volume at 0 K. The melts were cooled under a load, which was chosen to bring six trial glasses near their measured densities. So fast a quench leaves more disorder than a real glass has, and the composition may really crystallise or unmix.", "cell": "Number 5 of 5. One cell's values scatter about the glass's.", "atoms_in_the_cell": {"As": 22, "In": 18, "Se": 60}, "structure": {"method": "A learned potential's quench, last relaxed in r²SCAN+rVV10 by our DFT code.", "cubic_cell_side_angstrom": 14.311, "positions_angstrom": {"As": [[10.61, 4.1, 6.4], [8.19, 1.85, 9.3], [11.56, 5.16, 11.27], [2.66, 13.96, 1.59], [6.77, 10.56, 10.97], [9.95, 13.48, 5.05], [10.55, 2.63, 8.56], [2.71, 11.13, 12.35], [2.06, 7.51, 2.47], [5.54, 11.45, 2.33], [7.81, 5.22, 1.29], [0.18, 5.66, 2.39], [9.75, 1.48, 4.09], [11.31, 10.28, 13.96], [11.0, 7.06, 8.11], [6.18, 4.31, 8.17], [2.5, 4.15, 11.43], [14.07, 0.46, 3.95], [3.37, 6.91, 13.49], [0.32, 3.17, 6.7], [9.15, 9.83, 8.3], [11.59, 9.78, 10.44]], "In": [[3.01, 12.54, 8.89], [2.38, 0.51, 12.23], [14.16, 12.62, 10.8], [11.09, 1.58, 12.31], [14.03, 8.14, 5.47], [3.1, 5.64, 6.71], [4.6, 3.09, 0.24], [8.23, 9.5, 1.21], [10.6, 13.26, 9.69], [6.38, 11.82, 6.53], [11.53, 10.53, 3.56], [6.56, 3.76, 4.15], [11.27, 7.41, 1.74], [11.53, 3.96, 0.58], [2.97, 9.43, 6.41], [2.8, 2.9, 3.62], [6.09, 7.88, 7.43], [3.2, 13.34, 5.27]], "Se": [[4.24, 0.53, 3.22], [9.82, 5.64, 9.71], [12.55, 5.4, 7.23], [10.99, 12.94, 2.94], [3.36, 4.67, 1.78], [7.16, 3.66, 10.36], [11.44, 0.6, 7.84], [4.71, 4.5, 12.33], [1.15, 2.79, 12.83], [7.71, 5.81, 7.11], [8.21, 2.35, 5.67], [1.98, 3.67, 8.27], [4.82, 13.88, 7.37], [8.68, 11.46, 12.25], [1.91, 8.55, 0.34], [1.05, 12.76, 13.29], [11.77, 2.67, 4.92], [1.35, 0.22, 9.75], [4.51, 3.27, 5.63], [12.2, 1.56, 0.29], [1.19, 4.69, 4.98], [7.94, 9.54, 6.26], [3.49, 11.68, 1.14], [4.29, 12.58, 11.24], [9.93, 4.23, 12.76], [13.04, 9.71, 12.38], [8.81, 0.61, 11.2], [8.04, 11.89, 0.15], [1.09, 0.96, 5.96], [12.52, 11.46, 8.93], [1.61, 11.71, 6.79], [1.45, 10.5, 10.39], [5.94, 9.44, 12.95], [1.13, 12.86, 3.37], [4.46, 0.65, 13.83], [9.97, 4.95, 2.41], [7.87, 8.58, 9.97], [7.04, 2.92, 1.55], [4.27, 8.29, 11.7], [5.79, 9.09, 2.04], [8.4, 12.07, 8.77], [0.61, 2.04, 2.4], [4.57, 11.15, 4.57], [12.75, 7.9, 9.5], [12.31, 2.98, 10.25], [13.2, 5.99, 0.3], [6.84, 6.16, 3.24], [1.29, 7.66, 7.49], [4.66, 5.99, 8.98], [1.57, 6.31, 12.05], [7.68, 13.03, 4.5], [12.91, 9.7, 1.41], [9.59, 8.76, 3.31], [4.83, 10.06, 8.25], [4.44, 7.47, 5.3], [12.77, 6.45, 3.82], [11.88, 13.33, 11.96], [9.9, 8.22, 13.81], [12.25, 9.91, 5.93], [1.24, 9.35, 3.68]]}}, "density": {"method": "The volume that VASP's r²SCAN+rVV10 gave after the learned potential's quench.", "known_error": "It was about 4% under the measured density in 32 chalcogenide glasses and films.", "g_per_cm3": 4.79}, "thermal_conductivity": {"method": "Calculated by the harmonic theory of Allen and Feldman, in r²SCAN+rVV10 without spin, by our plane-wave PAW DFT code. That relaxed the cell's atoms again at its volume, to 0.003 eV/Å, and found its force constants by perturbation theory, at 300 eV and Γ. They were interpolated to 4×4×4 wavevectors. The long-ranged forces of the Born charges are left out in this cell, where the filled and empty levels at that k-point, which may be a defect's, lie within 0.5 eV, and the levels there are smeared by 0.05 eV. A mode's diffusivity sums its couplings to the others by the heat flux, and we gave that sum's delta function a Gaussian's standard deviation of 0.39 meV, which is four spacings of the lower half of the modes. The modes have Bose–Einstein statistics, and the structure is frozen at every temperature. Anharmonicity, the long free paths of sound waves, any electrons' heat and a film's interfaces are left out.", "known_error": "It usually reads low, and it failed its check on changes. For about 35 chalcogenide glasses and films at room temperature, it gave a median of about 0.75 of the measured value, and 0.6 to 1.15 for eight in ten. Most bulk selenides read about 0.7, as did Ge₂Sb₂Te₅, the best-measured film, while one laboratory's films and two Te-rich glasses mostly read high. It followed the changes among bulk Ge–Ga–Se glasses, but among like tellurides it did worse than assuming none. Other temperatures are unchecked, and many such glasses soften or crystallise below 600 K.", "cautions": ["Some of these results are doubtful; see the notes after them."], "at_300_k_w_per_m_k": 0.167, "along_x_y_and_z_at_300_k_w_per_m_k": [0.143, 0.185, 0.173], "by_temperature_w_per_m_k": {"100 K": 0.151, "150 K": 0.16, "200 K": 0.164, "250 K": 0.166, "300 K": 0.167, "400 K": 0.168, "500 K": 0.169, "600 K": 0.169}, "notes_on_the_results": {"cautions": ["In this cell, some interpolated modes away from Γ are imaginary, and are left out."]}}, "notes_on_the_results": {"remarks": ["1 of the 6 melts showed Bragg peaks at first, and ended amorphous only when cooled again, faster.", "One melt gave no relaxation. The relaxation stalled."]}, "run_times": ["r²SCAN+rVV10 relaxation, perturbation theory and Allen–Feldman sums in our DFT code (100 atoms): 963 s on 16 vCPUs (AMD EPYC)."]}